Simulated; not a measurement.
{"reaction": "Si(OMe)3(OEt) → Si(OMe)2(OEt) + OMe", "what": "Loss of OMe from ethoxytrimethoxysilane as a radical, in the gas", "ligands": {"OMe": "methoxo", "OEt": "ethoxo"}, "about": "Each species is calculated as one uncharged molecule in vacuum, in its lowest form found, whatever its form in a real solid, liquid or vapour. Molecules are chosen to fill series, and some have never been made.", "series": ["Loss of OMe from M(OMe)3(OEt) as a radical, in the gas", "Loss of X from Si(OEt)X3 as a radical, in the gas", "Loss of OMe from Si(OMe)3Z as a radical, in the gas"], "method": {"program": "The DFT code, in Gaussian basis sets, with all electrons and scalar relativity (X2C).", "structures": "Shapes, conformers and spins were searched with the learned potential OrbMol-v2. The lowest few of each spin were then relaxed in PBE0-D3(BJ), which also gave the harmonic vibrations. That used x2c-TZVPPall on C and H, and the energies' basis on other atoms.", "energies": "Single points on those structures, each with a search for lower electronic states, in x2c-TZVPPall (quadruple zeta from K on) with added diffuse functions, and with no counterpoise correction. Open shells are unrestricted, and so is a singlet where that lowers it. Each species has the spin that is lowest in ωB97M-V, which is the main method. ωB97M(2) is a double hybrid.", "CCSD(T)": "On restricted Hartree–Fock orbitals, in x2c-TZVPPall, plus MP2's change on going to x2c-QZVPPall with added diffuse functions. Hf to Hg instead have cc-pwCVTZ-PP and cc-pwCVQZ-PP, with core potentials. The valence is correlated, with any shells just under it, and the rest is frozen. It isn't extrapolated to a complete basis.", "thermal_terms": "An ideal gas at 1 bar, of rigid rotors with PBE0-D3(BJ)'s unscaled harmonic vibrations. The entropy of modes under about 100 cm⁻¹ is damped by Grimme's formula. Only one conformer counts, so entropies and free energies of floppy molecules are rough. All the methods share these terms, and the spin–orbit shift.", "charges_and_bond_orders": "Intrinsic charges and spin populations come from the DFT code's own form of intrinsic atomic orbitals, and bond orders are Wiberg–Mayer indices in similar orbitals.", "spin_orbit_coupling": "Only degenerate radicals' first-order lowering is counted, from their PBE0 orbitals, or for a free atom from the DFT code's built-in PBE atom."}, "check_against_measurements": "This reaction counts as unchecked, as the check had too few cases like it. On 36 measured main-group bond enthalpies (nearly all to H, halogens or alkyls, and none of them to Ga or In), ωB97M-V is off by a mean of 10 kJ/mol (3.1%), and passes the marks that were set beforehand.", "check_of_the_search": "Of 139 random reactions that were searched again, with 2.5 times the effort and other random starts, 0 of 263 species and 2 of 32 saddles came out over 4 kJ/mol lower. The largest fall in a barrier was 41 kJ/mol (13%). The reaction enthalpies moved by a mean of 0.1 kJ/mol (0.04%). That leaves out 1 whose repeat hadn't ended.", "products_less_reactants": {"enthalpy_at_298_K_kJ_per_mol": {"ωB97M-V": 520.9, "PBE0-D3(BJ)": 487.3, "r²SCAN-D4": 481.1, "ωB97M(2)": 520.0, "CCSD(T)": 525.8}, "agreement": "The 5 values agree on its sign. They span 45 kJ/mol, or 9% of ωB97M-V's.", "its_parts_kJ_per_mol": {"ωB97M-V electronic energy": 538.9, "spin–orbit shift": -0.8, "PBE0-D3(BJ) zero-point energy": -20.5, "heating to 298 K": 3.3}, "PBE0-D3(BJ)_entropy_at_298_K_J_per_mol_K": 184, "ωB97M-V_Gibbs_energy_at_1_bar_kJ_per_mol": {"298 K": 466, "500 K": 428, "700 K": 389}, "D3(BJ)_dispersion's_part_of_PBE0's_value_kJ_per_mol": 11.3}, "the_broken_bond_in_PBE0-D3(BJ)": {"ligand": "OMe", "distances_Å": {"Si–O": 1.626}, "bond_order": 0.76, "relaxed_force_constant_N_per_m": 492, "ligand's_intrinsic_charge_e": -0.46, "ligand's_Bader_charge_e": -0.82, "electronic_energy_to_part_the_unrelaxed_fragments_kJ_per_mol": 516, "their_relaxation_afterwards_kJ_per_mol": {"the rest": -5, "the ligand": -6}}, "ceilings_on_the_rate": {"method": "A rough ceiling, as no path was searched: the equilibrium constant, times the rate at which the two products would rejoin if every collision of hard spheres 5 Å across did so, and at most kT/h. A barrier to rejoining, a change of spin or the need to line up makes the real rate lower, perhaps by powers of ten. It's the forward rate alone, in the high-pressure limit, so a small molecule at a reactor's pressure can be far slower, and a surface far faster. The rates aren't checked against measurements, and an error of 10 kJ/mol changes one 8-fold at 300 °C. The methods share their entropies, whose error can be tenfold too, and isn't in the spread.", "200 °C": {"log10_of_the_rate_per_s": {"ωB97M-V": -37.9, "PBE0-D3(BJ)": -34.2, "r²SCAN-D4": -33.5, "ωB97M(2)": -37.8, "CCSD(T)": -38.4}, "spread_across_methods_in_powers_of_ten": 4.9, "in_ωB97M-V": {"set_by": "the products' parting", "ΔH_kJ_per_mol": 520, "log10_of_the_prefactor_of_exp(−ΔH/RT)_per_s": 19.6}}, "300 °C": {"log10_of_the_rate_per_s": {"ωB97M-V": -27.8, "PBE0-D3(BJ)": -24.8, "r²SCAN-D4": -24.2, "ωB97M(2)": -27.8, "CCSD(T)": -28.3}, "spread_across_methods_in_powers_of_ten": 4.1, "in_ωB97M-V": {"set_by": "the products' parting", "ΔH_kJ_per_mol": 520, "log10_of_the_prefactor_of_exp(−ΔH/RT)_per_s": 19.5}}, "400 °C": {"log10_of_the_rate_per_s": {"ωB97M-V": -20.8, "PBE0-D3(BJ)": -18.2, "r²SCAN-D4": -17.7, "ωB97M(2)": -20.7, "CCSD(T)": -21.2}, "spread_across_methods_in_powers_of_ten": 3.5, "in_ωB97M-V": {"set_by": "the products' parting", "ΔH_kJ_per_mol": 519, "log10_of_the_prefactor_of_exp(−ΔH/RT)_per_s": 19.5}}}, "species": [{"species": "Si(OMe)3(OEt)", "name": "ethoxytrimethoxysilane", "formula": "C5H14O4Si", "spin": "singlet", "starts_relaxed": {"by the learned potential": 40, "by DFT, until clearly higher": 3}, "in_PBE0-D3(BJ)": {"bonds_to_the_centre": [{"ligand": "OMe", "count": 3, "distances_Å": {"Si–O": 1.625}, "bond_order": 0.77, "relaxed_force_constant_N_per_m": 494, "ligand's_intrinsic_charge_e": -0.46}, {"ligand": "OEt", "count": 1, "distances_Å": {"Si–O": 1.623}, "bond_order": 0.78, "relaxed_force_constant_N_per_m": 498, "ligand's_intrinsic_charge_e": -0.45}], "angles_degrees": {"O–Si–O": [107, 114, 115]}, "centre's_charge_e": {"intrinsic": 1.82, "Bader": 3.27}, "dipole_moment_D": 0.21, "highest_filled_level_eV": -8.05, "orbital_gap_eV": 7.92, "zero_point_energy_kJ_per_mol": 526.6, "entropy_at_298_K_J_per_mol_K": 508, "strongest_harmonic_infrared_bands_[cm⁻¹,km/mol]": [[852, 112], [867, 139], [1153, 891], [1219, 282], [3028, 187]], "atoms_Å": "Si 0.000 0.000 0.000; C 2.229 -1.212 -0.866; O 0.939 -0.703 -1.124; H 2.604 -1.668 -1.783; H 2.204 -1.969 -0.078; H 2.916 -0.416 -0.565; C 0.490 2.618 -0.300; O 0.525 1.455 0.498; H -0.524 2.826 -0.650; H 1.148 2.523 -1.169; H 0.834 3.456 0.307; C -0.589 -0.651 2.534; O 0.017 -0.973 1.302; H -0.230 0.310 2.912; H -1.678 -0.607 2.438; H -0.334 -1.430 3.252; C -2.899 -1.726 -0.578; C -2.166 -0.730 -1.445; O -1.461 0.225 -0.671; H -3.471 -2.419 -1.198; H -3.592 -1.214 0.092; H -2.199 -2.305 0.027; H -2.872 -0.170 -2.063; H -1.472 -1.243 -2.119"}}, {"species": "Si(OMe)2(OEt)", "name": "ethoxodimethoxosilicon", "formula": "C4H11O3Si", "spin": "doublet", "⟨S²⟩_in_ωB97M-V": 0.751, "starts_relaxed": {"by the learned potential": 32, "by DFT, until clearly higher": 3}, "in_PBE0-D3(BJ)": {"bonds_to_the_centre": [{"ligand": "OMe", "count": 2, "distances_Å": {"Si–O": 1.637}, "bond_order": 0.82, "relaxed_force_constant_N_per_m": 450, "ligand's_intrinsic_charge_e": -0.45}, {"ligand": "OEt", "count": 1, "distances_Å": {"Si–O": 1.633}, "bond_order": 0.83, "relaxed_force_constant_N_per_m": 463, "ligand's_intrinsic_charge_e": -0.44}], "angles_degrees": {"O–Si–O": [108, 109]}, "centre's_charge_e": {"intrinsic": 1.34, "Bader": 2.45}, "centre's_intrinsic_spin_population": 0.73, "dipole_moment_D": 0.51, "highest_filled_level_eV": -5.59, "orbital_gap_eV": 3.81, "zero_point_energy_kJ_per_mol": 410.7, "entropy_at_298_K_J_per_mol_K": 458, "strongest_harmonic_infrared_bands_[cm⁻¹,km/mol]": [[820, 106], [1138, 719], [1195, 82], [1209, 142], [3028, 185]], "atoms_Å": "Si 0.000 0.000 0.000; C 1.891 -1.666 0.980; O 0.628 -1.463 0.381; H 2.041 -2.740 1.087; H 1.935 -1.201 1.968; H 2.697 -1.260 0.362; C -0.659 2.168 1.478; O -0.054 0.898 1.366; H -1.724 2.119 1.237; H -0.181 2.898 0.820; H -0.545 2.503 2.509; C -2.355 -2.370 -1.212; C -1.907 -0.997 -1.655; O -1.528 -0.202 -0.540; H -3.188 -2.292 -0.512; H -2.681 -2.956 -2.074; H -1.538 -2.899 -0.720; H -2.719 -0.469 -2.160; H -1.077 -1.076 -2.366"}}, {"species": "OMe", "name": "methoxyl radical", "formula": "CH3O", "smiles": "C[O]", "spin": "doublet", "⟨S²⟩_in_ωB97M-V": 0.754}], "run_times": ["search over shapes, conformers and spins, with the learned potential OrbMol-v2, 3 runs (5 to 24 atoms): 16 to 134 s each on 4 vCPUs (AMD EPYC).", "PBE0-D3(BJ) relaxations and vibrations, in the DFT code, 2 runs (19 to 24 atoms): 170 to 182 s each on 8 vCPUs (AMD EPYC).", "single points in four functionals, with PBE0's charges and bond orders, in the DFT code, 2 runs (19 to 24 atoms): 88 to 140 s each on 8 vCPUs (AMD EPYC).", "PBE0-D3(BJ) relaxations and vibrations, in the DFT code (5 atoms): 26 s on 4 vCPUs (AMD EPYC).", "single points in four functionals, with PBE0's charges and bond orders, in the DFT code (5 atoms): 17 s on 4 vCPUs (AMD EPYC).", "CCSD(T) in a triple-zeta basis, and MP2 in a quadruple-zeta one, in the DFT code, 2 runs (19 to 24 atoms): 648 to 881 s each on 32 vCPUs (AMD EPYC).", "CCSD(T) in a triple-zeta basis, and MP2 in a quadruple-zeta one, in the DFT code, in which at least one calculation stopped for want of memory (19 atoms): 63 s on 16 vCPUs (AMD EPYC).", "CCSD(T) in a triple-zeta basis, and MP2 in a quadruple-zeta one, in the DFT code (5 atoms): 16 s on 4 vCPUs (AMD EPYC).", "PBE0-D3(BJ) single points of the two unrelaxed fragments, in the DFT code (19 atoms): 8 s on 8 vCPUs (AMD EPYC)."]}